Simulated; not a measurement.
{"material": "amorphous SiO₂/largely crystalline HfO₂ with an oxide layer of 75% B and 25% Pm", "family": "dipole layers between amorphous silica and largely crystalline hafnia", "design": {"dopant": "B", "codopant": "Pm", "share": 25}, "added_cations_1e14_per_cm2": {"B": 5.44, "Pm": 1.81}, "method": "Learned potentials made this structure. NEP89 quenched the two films, and PET-MAD relaxed them, and then, with every mass set to 25 u, melted the middle of the stack at 5000 K, held it at 3200 K for 4.5 ps, cooled it to 1400 K in 9 ps and then to 100 K, and relaxed it. r²SCAN in our DFT code at 500 eV (PAW, Γ point, dipole correction) then relaxed it for up to 12 steps, towards 0.12 eV/Å. Atoms tagged 0 stayed where the potentials put them, and those tagged 2 moved as one body. The undoped stacks' and crystalline oxides' values were calculated beforehand in our DFT code, with the same PAW files. A threshold shift is the vacuum step of a blank, which is the same stack with a layer of HfO₂, less this stack's. The learned potential is poor for open 4f shells, so it melted La in place of Pm, and only the DFT relaxation tells the two apart. There Pm is trivalent, with its 4f electrons held in the core, so their levels are left out of the gap.", "check_against_measurements": "This method missed its check: for six elements, differences between mean shifts were 0.32 V off, where 0.25 was allowed and predicting no change gives 0.44. That supports a large change's direction, and not its size. The other quantities are unchecked. No measured shift was compared for B. No measured shift was compared for Pm.", "limits": "There is no silicon channel, gate metal or fixed charge, and the layer was put at the interface by hand. The potentials have no explicit long-range electrostatics. PET-MAD's energies favour large dipoles more than r²SCAN's do, so it probably exaggerates differences between layers. The slab's free faces can set its gap. The melt's height is fixed by an assumed volume for each oxide, which the added thickness mostly repeats.", "note": "This is one small glass. Its step scatters from glass to glass by 0.6 to 1.2 V, depending on the layer, so only the mean of many is a prediction. A state's shares are as our DFT code divides it among the atoms, and another division would give other shares.", "caution": "Some of these results are doubtful; see the notes after them.", "zero_of_the_shifts": "The blank only adds HfO₂ to HfO₂, which should shift nothing, yet its vacuum step lies 0.26 ± 0.05 V from that of the stack with no layer, for an unknown cause. So the zero of these shifts is unsure by about that much, and those from the blank were mostly more negative than the measured ones.", "threshold_shift_of_all_cells_V": {"mean": -0.311, "standard_error": 0.077, "cells": 128, "mean_from_the_stack_with_no_layer": -0.047}, "r2SCAN": {"vacuum_step_hafnia_less_silica_eV": -0.588, "slab_gap_eV": 4.451, "highest_filled_state_shares": {"O": 0.95, "Si": 0.0, "Hf": 0.01, "B": 0.02, "Pm": 0.02}, "lowest_empty_state_shares": {"O": 0.39, "Si": 0.0, "Hf": 0.61, "B": 0.0, "Pm": 0.0}, "threshold_shift_V": -0.208, "largest_force_left_eV_per_angstrom": 0.085, "dopants": {"B": {"effective_coordination_number": 2.98, "oxygen_bond_angstrom": 1.371, "share_of_its_oxygens_on_Si": 0.12, "share_of_its_oxygens_on_Hf": 0.71}, "Pm": {"effective_coordination_number": 5.11, "oxygen_bond_angstrom": 2.365, "share_of_its_oxygens_on_Si": 0.22, "share_of_its_oxygens_on_Hf": 0.56}}, "Si_O_Si_bridges": 46, "oxygens_on_one_Si": 4, "O_O_bonds": 0}, "structure_from_the_learned_potentials": {"cell_angstrom": [10.5, 10.5, 29.0], "elements": "O Si O O Si O O O Si O O O Si Si O O Si O O Si Si Si O O O O O O O Si Si O O Si O Si Si O Si O O O O O O O Si O O Si O Si O Si O Si O O O Si O O O Si O O Si Si O O O O O O Hf O O Hf O Hf O Hf O O Hf O O O O O O Hf O O Hf Hf O O Hf O Hf O O O O O O Hf Hf Hf O Hf O Hf Hf O Hf O O O O Hf O O O Hf Hf O O Hf O O O Hf O O Hf O O O Hf O O O O O B O B O O O O B Pm O O B O B O Pm O B", "tags": "11101001111001111000000001101101110011010000100011111010011010010000101122212222121121212211212111112211211111222112112211221221122212111222122111111111111111111111", "positions_angstrom": [[6.532, 6.292, 16.249], [9.661, 9.711, 12.126], [5.911, 6.056, 9.248], [5.727, 4.44, 7.396], [1.922, 8.353, 11.588], [9.86, 3.636, 5.996], [4.069, 10.345, 7.734], [7.471, 7.701, 10.343], [0.669, 1.671, 11.904], [6.825, 3.856, 9.793], [6.056, 7.454, 12.511], [3.89, 1.062, 5.392], [5.192, 7.603, 6.18], [6.034, 0.882, 10.97], [0.733, 5.004, 10.087], [3.181, 5.859, 9.271], [1.593, 6.206, 9.381], [2.062, 2.992, 5.744], [9.553, 6.292, 6.154], [6.739, 4.906, 8.553], [4.602, 10.347, 6.189], [10.162, 10.208, 6.622], [0.714, 2.523, 7.932], [4.682, 3.587, 5.308], [3.867, 2.398, 7.65], [8.547, 2.746, 16.945], [2.147, 1.249, 12.383], [0.279, 1.008, 5.824], [8.896, 2.27, 9.235], [8.467, 8.631, 9.468], [3.622, 2.554, 6.031], [1.525, 7.633, 10.17], [4.729, 1.128, 11.909], [6.098, 8.22, 11.088], [6.201, 0.14, 6.357], [4.479, 6.776, 9.024], [1.424, 6.148, 13.384], [0.615, 1.424, 10.308], [4.22, 1.172, 8.676], [3.149, 1.076, 9.874], [7.399, 4.626, 5.42], [4.439, 8.884, 5.482], [8.222, 4.952, 7.867], [5.248, 6.187, 5.385], [5.671, 1.231, 9.411], [1.017, 6.368, 7.861], [5.783, 4.693, 5.803], [9.318, 7.638, 8.489], [0.126, 5.788, 12.458], [10.464, 4.555, 11.457], [3.067, 9.495, 11.477], [3.264, 0.6, 11.428], [0.614, 9.012, 12.234], [8.778, 4.847, 6.32], [6.353, 9.828, 11.201], [7.301, 9.563, 6.859], [8.658, 9.953, 6.081], [0.536, 3.238, 12.167], [2.397, 7.208, 12.615], [10.303, 7.266, 7.245], [7.268, 1.897, 11.356], [10.142, 0.188, 8.176], [4.367, 7.405, 7.55], [8.038, 2.965, 10.385], [7.586, 9.566, 8.462], [0.325, 8.695, 6.591], [10.347, 1.604, 8.943], [0.586, 2.57, 6.316], [8.874, 4.118, 11.211], [6.732, 8.081, 6.457], [9.259, 9.555, 10.533], [4.762, 7.929, 10.163], [8.778, 9.431, 21.678], [5.279, 6.708, 21.877], [1.78, 8.183, 23.263], [8.355, 7.79, 18.663], [3.521, 1.787, 23.687], [0.025, 0.346, 22.157], [5.272, 4.179, 21.68], [0.026, 5.595, 22.164], [7.076, 5.306, 20.067], [5.281, 8.182, 23.267], [3.563, 5.283, 20.047], [4.15, 4.694, 11.94], [7.027, 0.344, 22.164], [3.561, 5.747, 16.528], [7.024, 1.784, 23.692], [4.63, 4.822, 14.193], [0.029, 9.478, 23.63], [1.777, 6.708, 21.875], [8.751, 5.281, 18.04], [8.733, 3.976, 19.553], [1.775, 1.459, 21.871], [8.822, 0.332, 18.004], [8.773, 2.931, 23.268], [1.77, 9.719, 19.483], [3.439, 2.765, 19.704], [3.553, 0.073, 20.11], [7.006, 1.532, 17.478], [7.028, 2.709, 19.252], [1.773, 2.93, 23.264], [7.032, 9.478, 23.64], [2.544, 3.808, 17.511], [9.953, 0.794, 12.492], [3.528, 7.038, 23.687], [5.678, 2.619, 16.593], [0.133, 2.394, 16.039], [5.08, 3.787, 19.67], [10.492, 1.461, 17.796], [5.494, 4.499, 15.98], [0.025, 1.784, 23.688], [3.526, 5.595, 22.162], [8.778, 6.709, 21.876], [5.122, 9.46, 19.535], [1.952, 4.109, 19.497], [8.776, 1.461, 21.875], [10.236, 6.72, 18.384], [0.234, 8.321, 19.462], [3.531, 9.481, 23.638], [0.03, 7.036, 23.691], [1.603, 5.858, 17.948], [8.893, 9.522, 19.548], [5.284, 9.429, 21.682], [5.277, 1.457, 21.878], [0.034, 2.969, 19.128], [8.78, 8.182, 23.265], [7.026, 5.594, 22.165], [10.471, 5.361, 20.039], [1.516, 0.289, 17.864], [3.526, 0.345, 22.161], [7.016, 4.227, 23.641], [1.783, 9.43, 21.677], [9.358, 4.223, 15.171], [5.273, 2.932, 23.266], [6.99, 10.246, 19.992], [10.492, 0.278, 20.058], [3.748, 7.725, 17.016], [8.767, 4.181, 21.683], [7.03, 7.034, 23.692], [1.773, 4.179, 21.681], [6.905, 6.355, 18.244], [0.018, 4.226, 23.637], [3.522, 4.23, 23.638], [5.508, 4.828, 18.043], [8.613, 9.117, 13.149], [8.157, 5.947, 13.954], [8.209, 4.77, 14.642], [7.037, 4.038, 14.646], [0.916, 7.562, 15.8], [6.891, 10.401, 15.999], [10.327, 7.654, 16.611], [5.063, 8.865, 15.982], [2.107, 8.177, 16.075], [5.757, 9.911, 16.537], [6.325, 5.045, 12.437], [2.351, 4.852, 13.59], [5.4, 10.499, 17.772], [2.544, 5.108, 17.224], [0.793, 6.743, 14.715], [3.669, 4.768, 13.19], [5.524, 7.761, 18.541], [7.346, 8.049, 14.586], [3.194, 8.483, 18.742], [9.501, 3.135, 15.989]]}, "structure_after_r2SCAN": {"cell_angstrom": [10.5, 10.5, 29.0], "elements": "O Si O O Si O O O Si O O O Si Si O O Si O O Si Si Si O O O O O O O Si Si O O Si O Si Si O Si O O O O O O O Si O O Si O Si O Si O Si O O O Si O O O Si O O Si Si O O O O O O Hf O O Hf O Hf O Hf O O Hf O O O O O O Hf O O Hf Hf O O Hf O Hf O O O O O O Hf Hf Hf O Hf O Hf Hf O Hf O O O O Hf O O O Hf Hf O O Hf O O O Hf O O Hf O O O Hf O O O O O B O B O O O O B Pm O O B O B O Pm O B", "tags": "11101001111001111000000001101101110011010000100011111010011010010000101122212222121121212211212111112211211111222112112211221221122212111222122111111111111111111111", "positions_angstrom": [[6.548, 6.417, 16.151], [9.654, 9.708, 12.126], [5.924, 6.075, 9.224], [5.727, 4.44, 7.396], [1.906, 8.361, 11.58], [9.86, 3.636, 5.996], [4.069, 10.345, 7.734], [7.471, 7.706, 10.346], [0.66, 1.67, 11.889], [6.823, 3.866, 9.794], [6.039, 7.482, 12.501], [3.89, 1.062, 5.392], [5.192, 7.603, 6.18], [6.026, 0.9, 10.971], [0.706, 5.027, 10.081], [3.174, 5.869, 9.279], [1.586, 6.22, 9.382], [2.062, 2.992, 5.744], [9.553, 6.292, 6.154], [6.739, 4.906, 8.553], [4.602, 10.347, 6.189], [10.162, 10.208, 6.622], [0.714, 2.523, 7.932], [4.682, 3.587, 5.308], [3.867, 2.398, 7.65], [8.679, 2.758, 16.641], [2.143, 1.282, 12.374], [0.279, 1.008, 5.824], [8.919, 2.305, 9.274], [8.472, 8.635, 9.468], [3.622, 2.554, 6.031], [1.501, 7.65, 10.158], [4.721, 1.125, 11.91], [6.094, 8.242, 11.07], [6.201, 0.14, 6.357], [4.479, 6.776, 9.024], [1.538, 6.091, 13.334], [0.626, 1.385, 10.296], [4.22, 1.172, 8.676], [3.149, 1.096, 9.868], [7.399, 4.626, 5.42], [4.439, 8.884, 5.482], [8.222, 4.952, 7.867], [5.248, 6.187, 5.385], [5.671, 1.238, 9.407], [1.017, 6.368, 7.861], [5.783, 4.693, 5.803], [9.318, 7.638, 8.489], [0.174, 5.795, 12.473], [10.447, 4.585, 11.458], [3.032, 9.518, 11.45], [3.251, 0.619, 11.421], [0.595, 8.983, 12.255], [8.778, 4.847, 6.32], [6.352, 9.843, 11.178], [7.301, 9.563, 6.859], [8.658, 9.953, 6.081], [0.481, 3.234, 12.118], [2.445, 7.212, 12.568], [10.303, 7.266, 7.245], [7.263, 1.911, 11.36], [10.142, 0.188, 8.176], [4.367, 7.405, 7.55], [8.032, 2.991, 10.41], [7.586, 9.566, 8.462], [0.325, 8.695, 6.591], [10.347, 1.604, 8.943], [0.586, 2.57, 6.316], [8.831, 4.188, 11.232], [6.732, 8.081, 6.457], [9.27, 9.557, 10.526], [4.763, 7.94, 10.153], [8.92, 9.454, 21.582], [5.421, 6.731, 21.782], [1.921, 8.205, 23.168], [8.513, 7.854, 18.54], [3.662, 1.81, 23.591], [0.167, 0.369, 22.061], [5.414, 4.202, 21.585], [0.167, 5.618, 22.068], [7.211, 5.363, 19.962], [5.423, 8.204, 23.172], [3.706, 5.322, 19.934], [4.341, 4.671, 11.797], [7.168, 0.367, 22.069], [3.685, 5.765, 16.437], [7.166, 1.807, 23.596], [4.714, 4.877, 14.065], [0.171, 9.5, 23.535], [1.918, 6.731, 21.78], [8.882, 5.328, 17.929], [8.886, 4.046, 19.47], [1.917, 1.481, 21.776], [8.977, 0.418, 17.885], [8.915, 2.954, 23.172], [1.905, 9.794, 19.361], [3.596, 2.812, 19.616], [3.691, 0.123, 20.006], [7.174, 1.619, 17.308], [7.204, 2.779, 19.082], [1.915, 2.953, 23.169], [7.174, 9.501, 23.545], [2.702, 3.814, 17.41], [9.956, 0.789, 12.484], [3.67, 7.061, 23.591], [5.802, 2.698, 16.469], [0.32, 2.542, 15.831], [5.229, 3.842, 19.569], [10.627, 1.563, 17.579], [5.552, 4.567, 15.884], [0.167, 1.806, 23.592], [3.668, 5.618, 22.066], [8.92, 6.731, 21.781], [5.269, 9.535, 19.433], [2.099, 4.135, 19.4], [8.917, 1.484, 21.779], [10.386, 6.779, 18.292], [0.384, 8.378, 19.365], [3.673, 9.503, 23.543], [0.172, 7.058, 23.596], [1.739, 5.85, 17.882], [9.041, 9.6, 19.438], [5.426, 9.452, 21.586], [5.418, 1.48, 21.782], [0.15, 3.021, 18.957], [8.922, 8.205, 23.169], [7.168, 5.616, 22.07], [10.599, 5.402, 19.943], [1.619, 0.37, 17.744], [3.668, 0.367, 22.066], [7.158, 4.249, 23.546], [1.924, 9.452, 21.582], [9.475, 4.346, 14.974], [5.415, 2.955, 23.171], [7.137, 10.307, 19.905], [10.63, 0.321, 19.974], [3.976, 7.742, 16.924], [8.909, 4.204, 21.588], [7.172, 7.057, 23.597], [1.915, 4.202, 21.586], [7.059, 6.412, 18.14], [0.16, 4.249, 23.542], [3.664, 4.252, 23.543], [5.656, 4.892, 17.938], [8.57, 9.152, 13.116], [8.202, 6.129, 13.913], [8.305, 4.92, 14.529], [7.134, 4.174, 14.521], [1.176, 7.546, 15.733], [7.038, 10.461, 15.826], [10.606, 7.713, 16.554], [5.23, 8.932, 15.86], [2.373, 8.179, 15.915], [5.925, 9.984, 16.415], [6.431, 5.147, 12.447], [2.459, 4.773, 13.352], [5.601, 10.552, 17.657], [2.675, 5.118, 17.136], [1.044, 6.594, 14.754], [3.797, 4.751, 13.016], [5.677, 7.818, 18.476], [7.224, 8.14, 14.472], [3.336, 8.582, 18.572], [9.655, 3.23, 15.753]]}, "notes_on_the_results": {"known_limit": "Where our DFT code holds a lanthanide's 4f shell in the core, it uses pslibrary's PAW files with an added f projector. That projector was set by agreement with VASP, so a repeat in VASP isn't wholly independent. "}, "run_times": ["melt and quench of 2 cells with the learned potential PET-MAD, 64 runs (164 atoms): 3,337 to 7,454 s each on 4 vCPUs (AMD EPYC).", "r²SCAN relaxation in our DFT code, 128 runs (164 atoms): 127 to 736 s each on 16 vCPUs (AMD EPYC, Intel Xeon).", "HSE06 single point in our DFT code, 4 runs (164 atoms): 388 to 731 s each on 16 vCPUs (AMD EPYC, Intel Xeon)."]}